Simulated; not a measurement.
{"formula": "ZrIrPdSn", "space_group": "F-43m", "property": "Mössbauer parameters", "of": {"nucleus": "119Sn"}, "method": {"name": "r²SCAN", "program": "dft", "known_error": "In our tests its isomer shifts missed 27 measured ones by 0.12 mm/s on average, and its splittings were typically a quarter off, and too large for tin(II)."}, "notes": ["The parameters are for atoms at rest. Velocities are for the γ ray of 23.87 keV.", "The isomer shift is against CaSnO₃ or SnO₂, from the density at the nucleus by a straight line that is fitted to the measured shifts of 27 sites. How well it ranks similar crystals hasn't been tested.", "The values leave out spin–orbit coupling."], "structure": {"cell": {"a": 6.56}, "sites": [["Zr", "4a", 0, 0, 0], ["Ir", "4c", 0.25, 0.25, 0.25], ["Pd", "4d", 0.75, 0.75, 0.75], ["Sn", "4b", 0.5, 0.5, 0.5]], "relaxed_in": "r²SCAN", "starting_structure": "a calculated one from the Alexandria database"}, "values": {"sites": {"Sn": {"isomer_shift_mm_per_s": 1.31, "quadrupole_splitting_mm_per_s": 0}}}, "ground_state": {"method": "r²SCAN", "program": "dft", "energy_above_hull_meV_per_atom": 99, "magnetic_order": "none"}, "notes_on_the_results": {"notes": ["By Löwdin's projections, Sn's valence shell holds 1.32 s and 3.00 p electrons. These counts move charge from anions to cations, so they compare only between sites with like neighbours, and to about 0.03 electron. In a few test crystals an s electron was worth about +3.6 mm/s of shift, and a p electron −0.4."]}, "run_times": {"this_property": ["r²SCAN single point with electric field gradients, 2 runs (4 atoms): 21 s (18×18×18 k-mesh) and 43 s (24×24×24 k-mesh) on 4 vCPUs (Intel Xeon).", "r²SCAN single point (4 atoms, 14×14×14 k-mesh): 16 s on 4 vCPUs (AMD EPYC).", "Together these used 5.3 vCPU-minutes."]}}